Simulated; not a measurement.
{"formula": "EuSnF7", "space_group": "P2_1", "property": "infrared spectrum", "method": {"name": "r²SCAN, from the harmonic vibrations at Γ and the Born charges, with those charges from Berry phases, and with the electronic permittivity in HSE06", "program": "dft", "known_error": "In our tests of r²SCAN on 200 measured infrared and Raman lines of 41 crystals, half of the frequencies were within 1.6% and nine in ten within 7%, soft ones worst, but no intensity was compared with a measurement; none of those tests was on a magnet."}, "notes": ["In our tests HSE06's electronic permittivity was 5% below the measured one in MnO, but 20 and 51% above it in two compounds of Eu.", "By symmetry, the optical modes are 26A + 25B, seen in both Raman and infrared spectra.", "Only a few kinds of bond are examined in naming a mode's motion, so it may also stretch others.", "The lines are at their harmonic, transverse frequencies. Stability away from Γ wasn't calculated. Intensities are areas, averaged over directions and for a mole of the formula as it's written. A relative one has the largest as 100. Brackets give the direction of the field that is absorbed. Only the main shares of the kinetic energy are given.", "The values leave out spin–orbit coupling.", "The remaining notes are on the crystal's structure and ground state.", "A real form can lie above another if it is made at high pressure or temperature. DFT can also misrank two forms, as r²SCAN puts rutile above anatase, and hcp Co above bcc.", "r²SCAN puts Eu's filled 4f levels too high, which narrows the gap of a compound of divalent Eu or closes it, and its volume can be 5% too small. It also binds trivalent Eu too weakly, by about 0.6 eV for each Eu atom beyond its usual error, in our test against measurement.", "Beside the open 4f shell of trivalent Ce, Eu or Yb, the gap in r²SCAN usually opens at the 4f levels, and was 4 to 8 times too narrow in our tests on five oxides.", "With spin–orbit coupling a gap in r²SCAN is usually too narrow, so it needn't be nearer the real one than the gap without.", "r²SCAN can choose the wrong magnetic order, or give one to a crystal that really has none."], "caution": "The crystal's structure or ground state is in some doubt; see the notes after the results.", "structure": {"cell": {"a": 6.092, "b": 5.708, "c": 8.239, "beta": 102.32}, "sites": [["Eu", "2a", 0.1575, 0, 0.1887], ["Sn", "2a", 0.3109, -0.0099, 0.7253], ["F", "2a", 0.0567, 0.2078, 0.7111], ["F", "2a", 0.0475, 0.3139, 0.0267], ["F", "2a", 0.1114, 0.7131, 0.7074], ["F", "2a", 0.2634, -0.0009, 0.4822], ["F", "2a", 0.3655, -0.0135, 0.9693], ["F", "2a", 0.4641, 0.7436, 0.2609], ["F", "2a", 0.4403, 0.2684, 0.2692]], "relaxed_in": "r²SCAN", "starting_structure": "a measured one from the Crystallography Open Database"}, "values": {"infrared_active_lines": 51, "strongest_line_cm-1": 555, "its_intensity_km_per_mol": 408, "total_intensity_km_per_mol": 2618, "highest_polar_longitudinal_frequency_cm-1": 642, "lines": [{"frequency_cm-1": 37, "symmetry": "A (∥ b)", "relative_intensity": 0, "raman_active": true, "kinetic_energy": "F 96%", "motion": "turns SnF₆ groups"}, {"frequency_cm-1": 42, "symmetry": "B (⊥ b)", "relative_intensity": 0, "raman_active": true, "kinetic_energy": "F 97%", "motion": "turns SnF₆ groups"}, {"frequency_cm-1": 62, "symmetry": "A (∥ b)", "relative_intensity": 0, "raman_active": true, "kinetic_energy": "Eu 39%, Sn 32%, F 29%"}, {"frequency_cm-1": 70, "symmetry": "A (∥ b)", "relative_intensity": 0, "raman_active": true, "kinetic_energy": "F 84%"}, {"frequency_cm-1": 72, "symmetry": "B (⊥ b)", "relative_intensity": 0, "raman_active": true, "kinetic_energy": "F 66%, Sn 26%"}, {"frequency_cm-1": 79, "symmetry": "B (⊥ b)", "relative_intensity": 0, "raman_active": true, "kinetic_energy": "F 78%"}, {"frequency_cm-1": 111, "symmetry": "A (∥ b)", "relative_intensity": 0, "raman_active": true, "kinetic_energy": "F 54%, Sn 27%, Eu 19%"}, {"frequency_cm-1": 116, "symmetry": "A (∥ b)", "relative_intensity": 3, "raman_active": true, "kinetic_energy": "F 66%, Eu 21%"}, {"frequency_cm-1": 130, "symmetry": "B (⊥ b)", "relative_intensity": 5, "raman_active": true, "kinetic_energy": "F 79%"}, {"frequency_cm-1": 134, "symmetry": "A (∥ b)", "relative_intensity": 3, "raman_active": true, "kinetic_energy": "F 85%"}, {"frequency_cm-1": 139, "symmetry": "B (⊥ b)", "relative_intensity": 3, "raman_active": true, "kinetic_energy": "F 50%, Eu 41%"}, {"frequency_cm-1": 146, "symmetry": "A (∥ b)", "relative_intensity": 3, "raman_active": true, "kinetic_energy": "F 72%, Eu 16%"}, {"frequency_cm-1": 149, "symmetry": "A (∥ b)", "relative_intensity": 5, "raman_active": true, "kinetic_energy": "F 81%"}, {"frequency_cm-1": 152, "symmetry": "B (⊥ b)", "relative_intensity": 22, "raman_active": true, "kinetic_energy": "Eu 54%, F 33%"}, {"frequency_cm-1": 154, "symmetry": "A (∥ b)", "relative_intensity": 17, "raman_active": true, "kinetic_energy": "F 57%, Eu 37%"}, {"frequency_cm-1": 156, "symmetry": "B (⊥ b)", "relative_intensity": 12, "raman_active": true, "kinetic_energy": "F 89%", "motion": "bends SnF₆ groups"}, {"frequency_cm-1": 159, "symmetry": "A (∥ b)", "relative_intensity": 0, "raman_active": true, "kinetic_energy": "F 91%"}, {"frequency_cm-1": 163, "symmetry": "B (⊥ b)", "relative_intensity": 19, "raman_active": true, "kinetic_energy": "F 87%"}, {"frequency_cm-1": 170, "symmetry": "B (⊥ b)", "relative_intensity": 35, "raman_active": true, "kinetic_energy": "F 78%, Eu 21%"}, {"frequency_cm-1": 177, "symmetry": "B (⊥ b)", "relative_intensity": 1, "raman_active": true, "kinetic_energy": "F 92%", "motion": "bends SnF₆ groups"}, {"frequency_cm-1": 182, "symmetry": "A (∥ b)", "relative_intensity": 19, "raman_active": true, "kinetic_energy": "F 73%, Eu 22%", "motion": "bends SnF₆ groups"}, {"frequency_cm-1": 187, "symmetry": "A (∥ b)", "relative_intensity": 0, "raman_active": true, "kinetic_energy": "F 71%, Sn 15%", "motion": "bends SnF₆ groups"}, {"frequency_cm-1": 194, "symmetry": "B (⊥ b)", "relative_intensity": 13, "raman_active": true, "kinetic_energy": "F 74%, Eu 25%"}, {"frequency_cm-1": 194, "symmetry": "A (∥ b)", "relative_intensity": 0, "raman_active": true, "kinetic_energy": "F 87%", "motion": "bends SnF₆ groups"}, {"frequency_cm-1": 220, "symmetry": "B (⊥ b)", "relative_intensity": 5, "raman_active": true, "kinetic_energy": "F 95%", "motion": "bends SnF₆ groups"}, {"frequency_cm-1": 230, "symmetry": "A (∥ b)", "relative_intensity": 0, "raman_active": true, "kinetic_energy": "F 94%", "motion": "bends SnF₆ groups"}, {"frequency_cm-1": 238, "symmetry": "B (⊥ b)", "relative_intensity": 13, "raman_active": true, "kinetic_energy": "F 80%, Sn 19%", "motion": "bends SnF₆ groups"}, {"frequency_cm-1": 242, "symmetry": "A (∥ b)", "relative_intensity": 11, "raman_active": true, "kinetic_energy": "F 60%, Sn 35%", "motion": "bends SnF₆ groups"}, {"frequency_cm-1": 246, "symmetry": "B (⊥ b)", "relative_intensity": 2, "raman_active": true, "kinetic_energy": "F 70%, Sn 20%", "motion": "bends SnF₆ groups"}, {"frequency_cm-1": 251, "symmetry": "B (⊥ b)", "relative_intensity": 2, "raman_active": true, "kinetic_energy": "F 63%, Sn 26%", "motion": "bends SnF₆ groups"}, {"frequency_cm-1": 259, "symmetry": "A (∥ b)", "relative_intensity": 1, "raman_active": true, "kinetic_energy": "F 84%", "motion": "bends SnF₆ groups"}, {"frequency_cm-1": 264, "symmetry": "B (⊥ b)", "relative_intensity": 10, "raman_active": true, "kinetic_energy": "F 81%, Sn 16%", "motion": "bends SnF₆ groups"}, {"frequency_cm-1": 276, "symmetry": "A (∥ b)", "relative_intensity": 0, "raman_active": true, "kinetic_energy": "F 76%", "motion": "bends SnF₆ groups"}, {"frequency_cm-1": 277, "symmetry": "B (⊥ b)", "relative_intensity": 0, "raman_active": true, "kinetic_energy": "F 79%", "motion": "bends SnF₆ groups"}, {"frequency_cm-1": 284, "symmetry": "A (∥ b)", "relative_intensity": 0, "raman_active": true, "kinetic_energy": "F 94%", "motion": "bends SnF₆ groups"}, {"frequency_cm-1": 302, "symmetry": "A (∥ b)", "relative_intensity": 1, "raman_active": true, "kinetic_energy": "F 69%, Sn 17%", "motion": "bends SnF₆ groups"}, {"frequency_cm-1": 302, "symmetry": "B (⊥ b)", "relative_intensity": 4, "raman_active": true, "kinetic_energy": "F 97%"}, {"frequency_cm-1": 373, "symmetry": "A (∥ b)", "relative_intensity": 35, "raman_active": true, "kinetic_energy": "F 96%", "motion": "stretches Eu–F"}, {"frequency_cm-1": 423, "symmetry": "B (⊥ b)", "relative_intensity": 39, "raman_active": true, "kinetic_energy": "F 96%", "motion": "stretches Eu–F"}, {"frequency_cm-1": 456, "symmetry": "A (∥ b)", "relative_intensity": 0, "raman_active": true, "kinetic_energy": "F 100%", "motion": "stretches Sn–F antisymmetrically"}, {"frequency_cm-1": 468, "symmetry": "B (⊥ b)", "relative_intensity": 0, "raman_active": true, "kinetic_energy": "F 100%", "motion": "stretches Sn–F antisymmetrically"}, {"frequency_cm-1": 471, "symmetry": "A (∥ b)", "relative_intensity": 0, "raman_active": true, "kinetic_energy": "F 99%", "motion": "stretches Sn–F antisymmetrically"}, {"frequency_cm-1": 533, "symmetry": "A (∥ b)", "relative_intensity": 71, "raman_active": true, "kinetic_energy": "F 84%, Sn 16%", "motion": "stretches Sn–F antisymmetrically"}, {"frequency_cm-1": 534, "symmetry": "B (⊥ b)", "relative_intensity": 39, "raman_active": true, "kinetic_energy": "F 84%, Sn 16%", "motion": "stretches Sn–F antisymmetrically"}, {"frequency_cm-1": 547, "symmetry": "B (⊥ b)", "relative_intensity": 62, "raman_active": true, "kinetic_energy": "F 89%", "motion": "stretches Sn–F antisymmetrically"}, {"frequency_cm-1": 553, "symmetry": "A (∥ b)", "relative_intensity": 37, "raman_active": true, "kinetic_energy": "F 83%, Sn 16%", "motion": "stretches Sn–F antisymmetrically"}, {"frequency_cm-1": 555, "symmetry": "B (⊥ b)", "relative_intensity": 100, "raman_active": true, "kinetic_energy": "F 84%, Sn 16%", "motion": "stretches Sn–F antisymmetrically"}, {"frequency_cm-1": 561, "symmetry": "A (∥ b)", "relative_intensity": 9, "raman_active": true, "kinetic_energy": "F 81%, Sn 19%", "motion": "stretches Sn–F antisymmetrically"}, {"frequency_cm-1": 576, "symmetry": "B (⊥ b)", "relative_intensity": 30, "raman_active": true, "kinetic_energy": "F 94%", "motion": "stretches Sn–F antisymmetrically"}, {"frequency_cm-1": 612, "symmetry": "B (⊥ b)", "relative_intensity": 4, "raman_active": true, "kinetic_energy": "F 99%", "motion": "stretches Sn–F symmetrically"}, {"frequency_cm-1": 629, "symmetry": "A (∥ b)", "relative_intensity": 0, "raman_active": true, "kinetic_energy": "F 99%", "motion": "stretches Sn–F symmetrically"}]}, "ground_state": {"method": "r²SCAN", "program": "dft", "energy_above_hull_meV_per_atom": 8, "magnetic_order": "ferromagnetic", "kind_of_order_is_decided_in_this_method": false}, "notes_on_the_results": {"notes": ["The Born charges, as means over directions and each element's atoms, are 4.06 for Eu, 3.99 for Sn and −1.15 for F. A line's dipole needn't follow from the mean Born charges, since their principal values run from −2.35 to −0.64 for F.", "The remaining notes are on the crystal's structure and ground state.", "The crystal lies 8 meV per atom above another structure of this formula, one from the Materials Project in space group P2_1/c.", "Its Eu has a moment of about 6 μB, which marks it as trivalent, or nearly so. The real trivalent ion has no moment in its ground state, since its orbital moment, which is left out here, cancels its spin. r²SCAN also puts its one empty majority-spin 4f level at or just above the Fermi level, which closes any real gap or makes it far too narrow.", "The magnetic order is undecided, since the lowest states are too close to rank with confidence."]}, "run_times": {"this_property": ["r²SCAN finite-difference Γ-point phonons with their ground state (18 atoms, 80 k-points, spin-polarised): 43 min on 16 vCPUs (Intel Xeon).", "r²SCAN single point with Berry-phase polarisation, 55 runs (18 atoms, 210 k-points, spin-polarised): 37 s to 3.2 min each on 16 vCPUs, summing to 86 min.", "HSE06 single point (18 atoms, 36 k-points, spin-polarised): 61 s on 16 vCPUs (AMD EPYC).", "HSE06 DFPT permittivity and Born charges with their ground state (18 atoms, 36 k-points, spin-polarised): 71 min on 32 vCPUs (Intel Xeon).", "Together these used 73 vCPU-hours."]}}